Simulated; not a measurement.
{"material": "AlN with Sc on 50% of the cation sites, as a (0001) film at +3% biaxial strain", "series": ["AlN with n Sc on cation sites, in a cell of 48 formula units, as a film at +3% strain: the number n changes", "AlN with 24 Sc on cation sites, in a cell of 48 formula units, as a film: the strain changes"], "method": "Plane-wave PAW DFT in our DFT code, with static nuclei, in a neutral periodic cell of 48 formula units, Al24Sc24N48. Structures were searched with the learned potential PET-MAD, which also proposed the steps, and relaxed on r²SCAN+rVV10's forces at the k-point (¼, ¼, ¼). Values in r²SCAN, PBEsol and LDA are each relaxed again in that functional, on its own lattice, and HSE06's are single points on the r²SCAN+rVV10 structures. Energies, gaps and charges are taken on four k-points that include Γ, after a search for lower electronic states, which also tries spin in the main method, and in the others if the gap is narrow. A gap is between the last filled and the first empty level there, a defect's included. The smooth cutoff is centred at 570 eV. The film is a bulk cell with no surfaces, whose plane is held at this strain from the same composition's stress-free wurtzite phase (positive is tensile). Its height is free. The cations are in one fixed quasi-random arrangement. Coordinations are Hoppe's effective ones, with their weighted bond lengths. Two cells' levels are lined up by the mean electrostatic potential at their N atoms. There is no vibrational, surface or interface energy.", "known_errors": ["The checks against measurements give mean differences, for r²SCAN+rVV10 unless another method is named. Our marks were set beforehand. A value's is in brackets, and changes between compositions or stresses have to be within 50% of their size, with 80% going the right way.", "The lattice constant a, against AlScN and GaScN films: 0.8% off on 13 values (mark 1%); the changes are 31% off; 9 of 9 go the right way. This met our marks.", "The ratio c/a, against AlScN, AlBN, GaScN and ZnMgO films: 0.9% off on 20 values (mark 1.5%); the changes are 33% off; 12 of 12 go the right way. This met our marks.", "The HSE06 gap, against AlScN, AlBN, AlYN and ZnMgO films: 12% off on 13 values (mark 10%); the changes are 39% off; 7 of 8 go the right way. This missed our marks.", "The dopant's share past which rock salt is lower than wurtzite, against where it first appears in films: 33% off on 4 values (mark 25%). This missed our marks. It's 49% against 35 to 40% in AlScN, 37% against 58% in ZnMgO, and 19% against 30% in AlCrN.", "Other dopants weren't checked, nor the effects of vacancies or strain.", "VASP's r²SCAN+rVV10 differs by 1% on 7 energies (of 339 meV per formula unit on average).", "In undoped crystals, on 33 energies (of 350 meV per formula unit on average), the differences from the RPA are 3% for r²SCAN+rVV10, 5% for r²SCAN, 9% for PBEsol, 6% for LDA and 4% for HSE06.", "A doped cell's stress-free phases are searched twice, the second time harder. So a lower form may remain.", "Another quasi-random arrangement of the dopants changed 36 energies between phases by 5% on average, and 27 meV per formula unit at most."], "phases": {"wurtzite": {"search": "PET-MAD relaxed 1 start, of which 0 kept this phase, and r²SCAN+rVV10 refined 1.", "not_found": "In r²SCAN+rVV10 it had 2 of its 24 columns turn over. It ended with a mean buckling of -0.03 Å, 22 columns flat, and its atoms 0.12 Å rms sideways from their sites."}}, "r²SCAN+rVV10_structure_of_the_wurtzite_start's_end": {"cell_A": [[10.459, 0.0, 0.0], [0.0, 12.076, 0.0], [0.0, 0.0, 8.76]], "fractional_positions": {"Al": "0.9969 0.0100 0.9618; 0.1576 0.2476 0.9598; 0.9949 0.0061 0.4782; 0.1605 0.2485 0.4782; 0.9946 0.1732 0.7161; 0.1540 0.4128 0.7193; 0.9947 0.6643 0.2486; 0.9907 0.4959 0.4835; 0.9935 0.6589 0.7279; 0.3353 0.1746 0.2353; 0.5015 0.4144 0.2388; 0.5053 0.2513 0.4807; 0.5092 0.9206 0.2376; 0.5088 0.9220 0.7333; 0.8336 0.2506 0.9531; 0.6730 0.0007 0.4832; 0.8340 0.2510 0.4815; 0.6707 0.1660 0.7184; 0.8325 0.4157 0.7192; 0.6706 0.4966 0.9641; 0.8357 0.9122 0.2449; 0.6712 0.4969 0.4798; 0.8341 0.7445 0.4849; 0.6760 0.6628 0.7241", "Sc": "0.9973 0.1654 0.2283; 0.1599 0.4088 0.2317; 0.9930 0.4946 0.9747; 0.1556 0.7527 0.9802; 0.1591 0.9246 0.2313; 0.1546 0.7502 0.4821; 0.1646 0.9249 0.7276; 0.3378 0.0071 0.9839; 0.5065 0.2525 0.9839; 0.3428 0.0078 0.4783; 0.3334 0.1757 0.7274; 0.5087 0.4165 0.7262; 0.3311 0.4904 0.9795; 0.5065 0.7505 0.9770; 0.3322 0.6663 0.2311; 0.3297 0.4902 0.4809; 0.5090 0.7540 0.4847; 0.3301 0.6655 0.7300; 0.6783 0.0023 0.9819; 0.6701 0.1651 0.2388; 0.8254 0.4148 0.2312; 0.8377 0.7494 0.9807; 0.6703 0.6616 0.2327; 0.8363 0.9158 0.7228", "N": "0.9844 0.9977 0.2450; 0.1736 0.2392 0.2481; 0.9964 0.1682 0.4904; 0.1478 0.4095 0.4858; 0.9971 0.0172 0.7281; 0.1505 0.2547 0.7283; 0.9949 0.1710 0.9742; 0.1583 0.4018 0.9803; 0.9933 0.5088 0.2349; 0.1510 0.7478 0.2318; 0.9867 0.6561 0.4817; 0.1584 0.9280 0.4805; 0.9951 0.4961 0.7211; 0.1513 0.7481 0.7271; 0.9976 0.6608 0.9635; 0.1555 0.9312 0.9805; 0.3511 0.0105 0.2316; 0.4945 0.2549 0.2389; 0.3356 0.1834 0.4807; 0.5125 0.4113 0.4799; 0.3470 0.0001 0.7289; 0.5155 0.2460 0.7270; 0.3214 0.1799 0.9813; 0.5133 0.4220 0.9796; 0.3395 0.4899 0.2324; 0.5023 0.7614 0.2314; 0.3319 0.6657 0.4816; 0.5163 0.9248 0.4807; 0.3193 0.4886 0.7286; 0.5155 0.7543 0.7296; 0.3302 0.6657 0.9790; 0.5074 0.9202 0.9732; 0.6739 0.9890 0.2383; 0.8337 0.2504 0.2550; 0.6693 0.1655 0.4890; 0.8307 0.4142 0.4909; 0.6655 0.0064 0.7227; 0.8317 0.2516 0.7257; 0.6823 0.1721 0.9822; 0.8206 0.4067 0.9734; 0.6541 0.4932 0.2446; 0.8439 0.7528 0.2387; 0.6782 0.6583 0.4863; 0.8351 0.9136 0.4774; 0.6802 0.5044 0.7290; 0.8348 0.7398 0.7206; 0.6724 0.6525 0.9790; 0.8505 0.9209 0.9768"}}, "run_times": ["one phase's search with PET-MAD, and its r²SCAN+rVV10 relaxations in our DFT code (96 atoms): 191 s on 4 vCPUs (AMD EPYC).", "one phase's search with PET-MAD, and its r²SCAN+rVV10 relaxations in our DFT code (96 atoms): 192 s on 8 vCPUs (AMD EPYC).", "one phase's r²SCAN+rVV10 relaxations in our DFT code as a clamped film, with starts and steps from PET-MAD (96 atoms): 167 s on 4 vCPUs (AMD EPYC).", "r²SCAN+rVV10 single points in our DFT code, with a search for lower electronic states and Bader charges (96 atoms): 92 s on 16 vCPUs (AMD EPYC)."]}